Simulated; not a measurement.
{"material": "amorphous Ta₁O₂.₁₄N₀.₂₄ on SiGe₃", "family": "amorphous insulators on silicon, germanium and other cubic channels", "design": {"channel": "SiGe3", "host": "Ta", "guest": null, "share": 0.2, "nitrogen": 0.1}, "what": "one periodic stack of amorphous Ta₁O₂.₁₄N₀.₂₄ and SiGe₃(001), with two interfaces", "formula": "Ta36Ge64N10O91Si24", "method": "A stack is periodic, with two abrupt interfaces on SiGe₃(001), and has no native oxide, interlayer, hydrogen or fixed charge. The insulator has just enough extra anions to take the electrons of the faces' cut bonds. The channel is an unstrained, ordered cell of eight atoms, and not a random alloy. The insulator was melted and quenched between the faces by the learned potential PET-MAD, with every mass set to 25 u, under restraints that keep the channel whole, its back bonds free of anions, the anions apart and the film unpolarised. Then r²SCAN relaxed it for up to about eight steps at one k-point, with the channel's inner planes held, and lined up the two sides by the potentials at their atoms. The insulator's edges are medians over 6 cells of the glass alone, which PET-MAD quenched and r²SCAN relaxed. They are from PBE0 with 1/ε∞ of exact exchange, in one snapshot of PET-MAD's zero-point and 300 K vibrations. The channel's edges are HSE06's at r²SCAN's lattice, with the valence edge raised as spin–orbit coupling raises r²SCAN's. The code is our DFT code, but for the channel's lattice and spin–orbit shift and the glass's ε∞, which are VASP's.", "check_against_measurements": {"summary": "This method failed its check, against internal photoemission from one group on 12 channels and photoemission from seven groups on silicon. Between channels, a change in the insulator's conduction edge over the channel's valence edge was 0.68 eV off (root mean square), where 0.5 was allowed and predicting no change gives 0.70. A change of insulator was 0.69 eV off for electrons, against 0.64, and 0.87 for holes, against 0.92. Without silica, both were about twice as far off as predicting no change. Against internal photoemission, the conduction edges of insulators other than silica lay 0.5 eV too low on silicon, on average, and 0.5 eV too high on germanium. Barriers for holes were 0.7 eV too high on average, and Al₂O₃'s and HfO₂'s on silicon 0.9 to 2.3 eV too high. Nine of the alloy channels weren't compared, SiGe among them. The channel's gap, which the barrier for electrons subtracts, is unchecked, as are the density, the permittivity and the bonds.", "properties": {}}, "caveats": ["The potential feels no long-range field, and it sets where the ions near the interface end up, and so the interface's dipole. Melting eight pairs again in r²SCAN moved their mean barriers by up to 0.7 eV, and the standard errors leave that out.", "A stack has a gap if r²SCAN gives it over 0.3 eV at its one k-point. The others are averaged in, and the mean is unsound if they are the majority.", "By our own rule, a cell is partly crystallised if its cations' strongest Bragg peak is over half a perfect crystal's. Glassy ones have 0.15 to 0.4 of it, and some lie between.", "The hybrid's gaps of these glasses can miss those of real films by about 2 eV either way. Silica's is 9.9 eV against a measured 8.9 (Afanas'ev and Stesmans, 2000)."], "this_stack": {"electron_barrier_ev": 1.109, "hole_barrier_ev": 2.858, "r2scan_gap_at_one_k_point_ev": 0.75}, "mean_of_all_stacks": {"electron_barrier_ev": 0.939, "hole_barrier_ev": 3.028, "percent_with_a_gap": 100.0}, "partly_crystallised": false, "strongest_bragg_peak_of_the_cations": 0.396, "mean_atom_of_the_channel_faces": {"bonds_to_insulator_anions": 2.125, "bonds_to_insulator_cations": 0.0, "bonds_along_the_face": 0.0, "share_with_under_four_bonds": 0.062}, "largest_force_left_ev_angstrom": 0.076, "quench_ps": 13.8, "structure_from_learned_potential": {"lattice_angstrom": [[11.229, 0.0, 0.0], [0.0, 11.229, 0.0], [0.0, 0.0, 32.045]], "sites_fractional": [["Ge", 0.0575, 0.0489, 0.434], ["Ge", 0.249, 0.2601, 0.429], ["Ge", 0.0083, 0.5312, 0.4396], ["Ge", 0.2291, 0.7303, 0.4333], ["Ge", 0.5083, 0.0212, 0.4358], ["Ge", 0.7358, 0.1956, 0.4563], ["Ge", 0.4756, 0.4454, 0.4284], ["Ge", 0.7593, 0.749, 0.4391], ["Ge", 0.3717, 0.1242, 0.3892], ["Ge", 0.3755, 0.6153, 0.3938], ["Ge", 0.8746, 0.1286, 0.3982], ["Ge", 0.8777, 0.6321, 0.3906], ["Si", 0.1177, 0.3903, 0.3934], ["Si", 0.134, 0.8831, 0.392], ["Si", 0.6461, 0.3566, 0.394], ["Si", 0.6279, 0.8764, 0.397], ["Si", 0.2515, 0.9991, 0.3483], ["Si", 0.2469, 0.4993, 0.3496], ["Si", 0.7509, 0.9987, 0.3532], ["Si", 0.7476, 0.5009, 0.3513], ["Ge", 0.9975, 0.2563, 0.3523], ["Ge", 0.005, 0.7588, 0.3499], ["Ge", 0.5041, 0.2546, 0.35], ["Ge", 0.5029, 0.7516, 0.3528], ["Ge", 0.1264, 0.1236, 0.3066], ["Ge", 0.3736, 0.3764, 0.3066], ["Ge", 0.1264, 0.6236, 0.3066], ["Ge", 0.3736, 0.8764, 0.3066], ["Ge", 0.6264, 0.1236, 0.3066], ["Ge", 0.8736, 0.3764, 0.3066], ["Ge", 0.6264, 0.6236, 0.3066], ["Ge", 0.8736, 0.8764, 0.3066], ["Ge", 0.0014, 0.9986, 0.2618], ["Ge", 0.2486, 0.2514, 0.2618], ["Ge", 0.0014, 0.4986, 0.2618], ["Ge", 0.2486, 0.7514, 0.2618], ["Ge", 0.5014, 0.9986, 0.2618], ["Ge", 0.7486, 0.2514, 0.2618], ["Ge", 0.5014, 0.4986, 0.2618], ["Ge", 0.7486, 0.7514, 0.2618], ["Ge", 0.3736, 0.1236, 0.218], ["Ge", 0.3736, 0.6236, 0.218], ["Ge", 0.8736, 0.1236, 0.218], ["Ge", 0.8736, 0.6236, 0.218], ["Si", 0.1264, 0.3764, 0.218], ["Si", 0.1264, 0.8764, 0.218], ["Si", 0.6264, 0.3764, 0.218], ["Si", 0.6264, 0.8764, 0.218], ["Si", 0.2486, 0.9986, 0.1752], ["Si", 0.2486, 0.4986, 0.1752], ["Si", 0.7486, 0.9986, 0.1752], ["Si", 0.7486, 0.4986, 0.1752], ["Ge", 0.0014, 0.2514, 0.1752], ["Ge", 0.0014, 0.7514, 0.1752], ["Ge", 0.5014, 0.2514, 0.1752], ["Ge", 0.5014, 0.7514, 0.1752], ["Ge", 0.1264, 0.1236, 0.1314], ["Ge", 0.3736, 0.3764, 0.1314], ["Ge", 0.1264, 0.6236, 0.1314], ["Ge", 0.3736, 0.8764, 0.1314], ["Ge", 0.6264, 0.1236, 0.1314], ["Ge", 0.8736, 0.3764, 0.1314], ["Ge", 0.6264, 0.6236, 0.1314], ["Ge", 0.8736, 0.8764, 0.1314], ["Ge", 0.0045, 0.9974, 0.0841], ["Ge", 0.2562, 0.24, 0.0836], ["Ge", 0.007, 0.4899, 0.0863], ["Ge", 0.2537, 0.7462, 0.0871], ["Ge", 0.5083, 0.9943, 0.089], ["Ge", 0.7494, 0.2529, 0.0853], ["Ge", 0.5042, 0.4913, 0.0836], ["Ge", 0.7592, 0.7426, 0.0869], ["Ge", 0.3929, 0.106, 0.0407], ["Ge", 0.3672, 0.612, 0.0412], ["Ge", 0.8772, 0.1302, 0.0409], ["Ge", 0.8691, 0.6033, 0.0421], ["Si", 0.1455, 0.3833, 0.0416], ["Si", 0.1374, 0.8693, 0.0426], ["Si", 0.6307, 0.371, 0.0368], ["Si", 0.6469, 0.8843, 0.0486], ["Si", 0.2626, 0.9799, 0.9954], ["Si", 0.2468, 0.5377, 0.9815], ["Si", 0.7404, 0.0176, 0.0004], ["Si", 0.7657, 0.4753, 0.9907], ["Ge", 0.987, 0.2846, 0.9988], ["Ge", 0.0291, 0.7103, 0.0079], ["Ge", 0.5404, 0.2199, 0.9879], ["Ge", 0.5208, 0.7503, 0.0132], ["O", 0.602, 0.5156, 0.782], ["O", 0.1964, 0.6529, 0.7115], ["O", 0.8728, 0.3813, 0.9802], ["O", 0.8315, 0.9719, 0.9642], ["Ta", 0.478, 0.2249, 0.6547], ["Ta", 0.3744, 0.7627, 0.9204], ["Ta", 0.2395, 0.4195, 0.8307], ["Ta", 0.8798, 0.9708, 0.5155], ["O", 0.6087, 0.2762, 0.9384], ["O", 0.2909, 0.7908, 0.4784], ["O", 0.9119, 0.3602, 0.6913], ["Ta", 0.9643, 0.8552, 0.7564], ["O", 0.0586, 0.4424, 0.6063], ["O", 0.2414, 0.8797, 0.5568], ["O", 0.3894, 0.1554, 0.6142], ["O", 0.1226, 0.6328, 0.4546], ["Ta", 0.9953, 0.7795, 0.6007], ["Ta", 0.6423, 0.6667, 0.9336], ["O", 0.8952, 0.8576, 0.5572], ["O", 0.069, 0.9541, 0.9047], ["O", 0.9856, 0.775, 0.9602], ["O", 0.9801, 0.0151, 0.7793], ["O", 0.3587, 0.8109, 0.7089], ["N", 0.2121, 0.1201, 0.5557], ["O", 0.0325, 0.2676, 0.7735], ["Ta", 0.9566, 0.1053, 0.6175], ["O", 0.1139, 0.5908, 0.9854], ["N", 0.3823, 0.4689, 0.8522], ["O", 0.4417, 0.392, 0.6551], ["O", 0.4607, 0.2317, 0.8738], ["Ta", 0.044, 0.3427, 0.653], ["O", 0.4417, 0.9667, 0.5668], ["O", 0.8457, 0.7863, 0.7984], ["N", 0.878, 0.7394, 0.6375], ["O", 0.2358, 0.1684, 0.8998], ["O", 0.2109, 0.115, 0.7544], ["O", 0.6715, 0.895, 0.6712], ["N", 0.1483, 0.1664, 0.4606], ["O", 0.1327, 0.396, 0.8756], ["O", 0.4691, 0.725, 0.535], ["O", 0.6323, 0.2608, 0.6308], ["O", 0.5344, 0.573, 0.6116], ["Ta", 0.7812, 0.8131, 0.8558], ["O", 0.8377, 0.9598, 0.8746], ["N", 0.51, 0.665, 0.8911], ["O", 0.3957, 0.2197, 0.9614], ["O", 0.1871, 0.1, 0.9807], ["Ta", 0.5442, 0.5228, 0.6707], ["O", 0.776, 0.2992, 0.7894], ["O", 0.0821, 0.8668, 0.7135], ["O", 0.8833, 0.2801, 0.6195], ["O", 0.5754, 0.4756, 0.5218], ["O", 0.0782, 0.3387, 0.5302], ["Ta", 0.7716, 0.2821, 0.6655], ["O", 0.8031, 0.4979, 0.7576], ["O", 0.6181, 0.4193, 0.859], ["O", 0.4523, 0.9658, 0.4833], ["Ta", 0.6399, 0.2688, 0.8821], ["O", 0.5856, 0.1566, 0.4469], ["O", 0.9382, 0.4223, 0.8392], ["N", 0.7656, 0.7655, 0.9146], ["O", 0.0826, 0.8151, 0.7996], ["O", 0.6312, 0.6463, 0.9943], ["Ta", 0.9228, 0.887, 0.9242], ["O", 0.5168, 0.7942, 0.9561], ["O", 0.256, 0.783, 0.8762], ["O", 0.8344, 0.4462, 0.558], ["Ta", 0.702, 0.0363, 0.7055], ["Ta", 0.3498, 0.1234, 0.8571], ["Ta", 0.7623, 0.4936, 0.5035], ["O", 0.1894, 0.5514, 0.7998], ["Ta", 0.4623, 0.748, 0.7511], ["O", 0.8163, 0.1012, 0.6591], ["O", 0.8414, 0.9233, 0.7199], ["O", 0.0227, 0.6435, 0.5621], ["Ta", 0.9942, 0.48, 0.5512], ["O", 0.0259, 0.9996, 0.4872], ["N", 0.9329, 0.5077, 0.4891], ["Ta", 0.7464, 0.6469, 0.7759], ["O", 0.043, 0.2662, 0.9424], ["O", 0.2597, 0.943, 0.6454], ["O", 0.6361, 0.7419, 0.7462], ["O", 0.7419, 0.3371, 0.4811], ["O", 0.0162, 0.5015, 0.7518], ["O", 0.1865, 0.0107, 0.8344], ["O", 0.7241, 0.6418, 0.5449], ["O", 0.643, 0.1311, 0.8445], ["N", 0.0894, 0.1847, 0.6398], ["Ta", 0.2362, 0.2414, 0.951], ["Ta", 0.0887, 0.1699, 0.5237], ["O", 0.7679, 0.0857, 0.4957], ["O", 0.4323, 0.6611, 0.7994], ["Ta", 0.9808, 0.3039, 0.8849], ["Ta", 0.655, 0.3683, 0.7538], ["Ta", 0.9202, 0.3873, 0.7838], ["O", 0.4369, 0.9843, 0.8634], ["O", 0.6255, 0.0838, 0.9809], ["Ta", 0.0967, 0.1219, 0.797], ["O", 0.1412, 0.7397, 0.6333], ["Ta", 0.518, 0.5568, 0.8405], ["Ta", 0.2995, 0.0179, 0.5928], ["O", 0.7108, 0.6451, 0.8339], ["O", 0.7078, 0.6113, 0.4625], ["O", 0.4677, 0.8926, 0.778], ["N", 0.6579, 0.4099, 0.695], ["O", 0.3635, 0.3569, 0.4521], ["N", 0.9497, 0.1036, 0.5553], ["O", 0.7264, 0.5187, 0.9431], ["Ta", 0.2083, 0.8131, 0.6802], ["O", 0.6554, 0.0225, 0.763], ["O", 0.0129, 0.9465, 0.6204], ["O", 0.8266, 0.8504, 0.4746], ["O", 0.2539, 0.4134, 0.9555], ["Ta", 0.1744, 0.5113, 0.7385], ["Ta", 0.3775, 0.8622, 0.5227], ["O", 0.4586, 0.5985, 0.7118], ["O", 0.3115, 0.6351, 0.9473], ["Ta", 0.3472, 0.2263, 0.7579], ["Ta", 0.7771, 0.7659, 0.6824], ["O", 0.307, 0.8924, 0.9564], ["Ta", 0.1182, 0.8591, 0.8562], ["O", 0.7341, 0.2084, 0.7194], ["O", 0.5571, 0.0929, 0.6831], ["O", 0.3644, 0.2109, 0.7016], ["O", 0.8732, 0.7057, 0.7311], ["O", 0.4205, 0.1132, 0.7986], ["O", 0.9715, 0.7772, 0.8715], ["O", 0.8151, 0.2778, 0.8902], ["Ta", 0.5634, 0.0077, 0.8126], ["O", 0.6356, 0.8737, 0.8378], ["O", 0.2859, 0.386, 0.763], ["O", 0.248, 0.2406, 0.8196], ["O", 0.1591, 0.4081, 0.6908], ["O", 0.6749, 0.6402, 0.6724], ["Ta", 0.5708, 0.6053, 0.5561], ["O", 0.0185, 0.1815, 0.8512], ["O", 0.5121, 0.29, 0.7614]]}, "structure_after_r2scan": {"lattice_angstrom": [[11.229, 0.0, 0.0], [0.0, 11.229, 0.0], [0.0, 0.0, 32.045]], "sites_fractional": [["Ge", 0.0578, 0.0429, 0.4351], ["Ge", 0.248, 0.2557, 0.4295], ["Ge", 0.0098, 0.5272, 0.4396], ["Ge", 0.2284, 0.7263, 0.4339], ["Ge", 0.5101, 0.0185, 0.4361], ["Ge", 0.7381, 0.1852, 0.4589], ["Ge", 0.4739, 0.4368, 0.4256], ["Ge", 0.7585, 0.7427, 0.4388], ["Ge", 0.3718, 0.1208, 0.3901], ["Ge", 0.3749, 0.613, 0.3944], ["Ge", 0.8755, 0.122, 0.4006], ["Ge", 0.8777, 0.6274, 0.3908], ["Si", 0.1194, 0.3866, 0.3939], ["Si", 0.1364, 0.8805, 0.3926], ["Si", 0.6487, 0.3532, 0.3934], ["Si", 0.6265, 0.8723, 0.3979], ["Si", 0.2515, 0.9981, 0.3479], ["Si", 0.2457, 0.4982, 0.3494], ["Si", 0.7504, 0.9965, 0.3537], ["Si", 0.7448, 0.4998, 0.3506], ["Ge", 0.9957, 0.2537, 0.353], ["Ge", 0.0043, 0.7573, 0.35], ["Ge", 0.5018, 0.2533, 0.35], ["Ge", 0.5014, 0.7499, 0.3524], ["Ge", 0.1264, 0.1236, 0.3066], ["Ge", 0.3736, 0.3764, 0.3066], ["Ge", 0.1264, 0.6236, 0.3066], ["Ge", 0.3736, 0.8764, 0.3066], ["Ge", 0.6264, 0.1236, 0.3066], ["Ge", 0.8736, 0.3764, 0.3066], ["Ge", 0.6264, 0.6236, 0.3066], ["Ge", 0.8736, 0.8764, 0.3066], ["Ge", 0.0014, 0.9986, 0.2618], ["Ge", 0.2486, 0.2514, 0.2618], ["Ge", 0.0014, 0.4986, 0.2618], ["Ge", 0.2486, 0.7514, 0.2618], ["Ge", 0.5014, 0.9986, 0.2618], ["Ge", 0.7486, 0.2514, 0.2618], ["Ge", 0.5014, 0.4986, 0.2618], ["Ge", 0.7486, 0.7514, 0.2618], ["Ge", 0.3736, 0.1236, 0.218], ["Ge", 0.3736, 0.6236, 0.218], ["Ge", 0.8736, 0.1236, 0.218], ["Ge", 0.8736, 0.6236, 0.218], ["Si", 0.1264, 0.3764, 0.218], ["Si", 0.1264, 0.8764, 0.218], ["Si", 0.6264, 0.3764, 0.218], ["Si", 0.6264, 0.8764, 0.218], ["Si", 0.2486, 0.9986, 0.1752], ["Si", 0.2486, 0.4986, 0.1752], ["Si", 0.7486, 0.9986, 0.1752], ["Si", 0.7486, 0.4986, 0.1752], ["Ge", 0.0014, 0.2514, 0.1752], ["Ge", 0.0014, 0.7514, 0.1752], ["Ge", 0.5014, 0.2514, 0.1752], ["Ge", 0.5014, 0.7514, 0.1752], ["Ge", 0.1264, 0.1236, 0.1314], ["Ge", 0.3736, 0.3764, 0.1314], ["Ge", 0.1264, 0.6236, 0.1314], ["Ge", 0.3736, 0.8764, 0.1314], ["Ge", 0.6264, 0.1236, 0.1314], ["Ge", 0.8736, 0.3764, 0.1314], ["Ge", 0.6264, 0.6236, 0.1314], ["Ge", 0.8736, 0.8764, 0.1314], ["Ge", 0.0026, 0.9993, 0.0853], ["Ge", 0.2546, 0.2412, 0.0837], ["Ge", 0.0036, 0.4922, 0.086], ["Ge", 0.2522, 0.7481, 0.0876], ["Ge", 0.5058, 0.9969, 0.0893], ["Ge", 0.7476, 0.255, 0.0854], ["Ge", 0.5018, 0.4945, 0.0841], ["Ge", 0.7561, 0.7437, 0.0878], ["Ge", 0.3898, 0.1089, 0.0406], ["Ge", 0.3656, 0.6161, 0.0413], ["Ge", 0.8774, 0.1319, 0.0415], ["Ge", 0.8647, 0.6081, 0.042], ["Si", 0.1433, 0.384, 0.0411], ["Si", 0.1345, 0.8737, 0.0439], ["Si", 0.6259, 0.3737, 0.0372], ["Si", 0.6454, 0.8867, 0.0494], ["Si", 0.2576, 0.9846, 0.9973], ["Si", 0.2329, 0.532, 0.9871], ["Si", 0.7369, 0.0214, 0.0025], ["Si", 0.762, 0.4766, 0.9933], ["Ge", 0.9832, 0.2854, 0.9984], ["Ge", 0.0235, 0.7179, 0.0103], ["Ge", 0.5301, 0.2213, 0.991], ["Ge", 0.5185, 0.7536, 0.015], ["O", 0.5946, 0.5149, 0.7845], ["O", 0.1939, 0.6521, 0.7107], ["O", 0.8682, 0.3828, 0.9822], ["O", 0.8229, 0.9783, 0.9642], ["Ta", 0.4731, 0.2191, 0.6546], ["Ta", 0.3648, 0.7593, 0.924], ["Ta", 0.2285, 0.4182, 0.8296], ["Ta", 0.8795, 0.9612, 0.5151], ["O", 0.6026, 0.2701, 0.9389], ["O", 0.2878, 0.7849, 0.48], ["O", 0.9066, 0.3439, 0.6979], ["Ta", 0.96, 0.8492, 0.7569], ["O", 0.0521, 0.4347, 0.6079], ["O", 0.244, 0.8711, 0.5587], ["O", 0.3831, 0.1545, 0.6141], ["O", 0.118, 0.634, 0.4556], ["Ta", 0.9937, 0.7733, 0.6011], ["Ta", 0.6366, 0.6659, 0.9354], ["O", 0.8923, 0.8535, 0.559], ["O", 0.0591, 0.9545, 0.9045], ["O", 0.9815, 0.7853, 0.9626], ["O", 0.9727, 0.0105, 0.7794], ["O", 0.3535, 0.8109, 0.709], ["N", 0.2162, 0.1137, 0.5541], ["O", 0.0316, 0.2583, 0.7707], ["Ta", 0.9519, 0.0981, 0.6176], ["O", 0.1045, 0.5976, 0.9875], ["N", 0.3703, 0.4664, 0.8523], ["O", 0.4378, 0.388, 0.656], ["O", 0.4537, 0.2304, 0.8747], ["Ta", 0.0349, 0.3355, 0.6543], ["O", 0.442, 0.9651, 0.5667], ["O", 0.8379, 0.785, 0.7995], ["N", 0.8792, 0.7269, 0.6385], ["O", 0.2293, 0.167, 0.9001], ["O", 0.2094, 0.1067, 0.7549], ["O", 0.6667, 0.8825, 0.67], ["N", 0.1438, 0.1644, 0.4615], ["O", 0.123, 0.3962, 0.8753], ["O", 0.4746, 0.7225, 0.5349], ["O", 0.6282, 0.2567, 0.6315], ["O", 0.5389, 0.5726, 0.6133], ["Ta", 0.7749, 0.8118, 0.8567], ["O", 0.8278, 0.9596, 0.8749], ["N", 0.5008, 0.6599, 0.8938], ["O", 0.3863, 0.2309, 0.962], ["O", 0.1828, 0.1049, 0.9818], ["Ta", 0.5402, 0.5183, 0.6709], ["O", 0.7705, 0.2939, 0.786], ["O", 0.0779, 0.8647, 0.7146], ["O", 0.8788, 0.2778, 0.6231], ["O", 0.5799, 0.4686, 0.5244], ["O", 0.0814, 0.3332, 0.5317], ["Ta", 0.7634, 0.274, 0.6677], ["O", 0.7926, 0.498, 0.7574], ["O", 0.6065, 0.4196, 0.861], ["O", 0.4537, 0.9591, 0.4833], ["Ta", 0.6318, 0.2674, 0.8827], ["O", 0.5865, 0.1522, 0.4498], ["O", 0.9391, 0.4087, 0.8314], ["N", 0.7611, 0.7649, 0.9163], ["O", 0.0739, 0.8112, 0.8007], ["O", 0.6291, 0.6498, 0.9961], ["Ta", 0.9126, 0.8885, 0.9253], ["O", 0.5113, 0.7927, 0.9574], ["O", 0.2462, 0.7807, 0.8798], ["O", 0.8372, 0.4401, 0.5584], ["Ta", 0.6939, 0.025, 0.704], ["Ta", 0.3429, 0.1226, 0.8577], ["Ta", 0.7636, 0.4862, 0.5038], ["O", 0.1833, 0.5515, 0.7987], ["Ta", 0.4525, 0.7456, 0.7522], ["O", 0.8076, 0.0929, 0.658], ["O", 0.8346, 0.917, 0.7198], ["O", 0.0234, 0.6382, 0.5633], ["Ta", 0.9958, 0.4744, 0.5512], ["O", 0.0279, 0.9933, 0.4892], ["N", 0.9351, 0.5017, 0.4898], ["Ta", 0.7381, 0.6461, 0.7773], ["O", 0.0333, 0.266, 0.9411], ["O", 0.2565, 0.9441, 0.6461], ["O", 0.6259, 0.7399, 0.7484], ["O", 0.745, 0.3284, 0.4829], ["O", 0.0105, 0.5054, 0.7498], ["O", 0.1808, 0.0061, 0.8349], ["O", 0.7278, 0.6356, 0.5462], ["O", 0.6346, 0.1294, 0.8442], ["N", 0.0835, 0.1799, 0.6404], ["Ta", 0.227, 0.2457, 0.9505], ["Ta", 0.0893, 0.1648, 0.5238], ["O", 0.7641, 0.0748, 0.4993], ["O", 0.4237, 0.6577, 0.8007], ["Ta", 0.9742, 0.3021, 0.882], ["Ta", 0.6457, 0.3697, 0.7559], ["Ta", 0.917, 0.379, 0.7755], ["O", 0.4307, 0.9847, 0.8639], ["O", 0.6204, 0.0871, 0.9847], ["Ta", 0.0923, 0.1152, 0.7963], ["O", 0.1399, 0.7369, 0.6336], ["Ta", 0.5067, 0.5558, 0.8424], ["Ta", 0.2988, 0.0124, 0.5917], ["O", 0.7027, 0.6454, 0.8355], ["O", 0.7094, 0.6051, 0.4641], ["O", 0.455, 0.8872, 0.7804], ["N", 0.6508, 0.4013, 0.6965], ["O", 0.3646, 0.3518, 0.4521], ["N", 0.9511, 0.0986, 0.5561], ["O", 0.7197, 0.5186, 0.9457], ["Ta", 0.2043, 0.8153, 0.6799], ["O", 0.6434, 0.0128, 0.7619], ["O", 0.007, 0.9399, 0.6227], ["O", 0.8298, 0.8416, 0.4751], ["O", 0.2393, 0.4182, 0.9552], ["Ta", 0.1697, 0.5111, 0.7373], ["Ta", 0.3793, 0.8563, 0.5225], ["O", 0.4545, 0.5952, 0.7117], ["O", 0.3022, 0.6361, 0.9521], ["Ta", 0.3414, 0.2234, 0.7587], ["Ta", 0.7768, 0.7584, 0.6826], ["O", 0.3019, 0.8954, 0.9589], ["Ta", 0.1114, 0.8569, 0.8579], ["O", 0.7234, 0.1946, 0.7191], ["O", 0.5489, 0.0811, 0.6807], ["O", 0.365, 0.2071, 0.7029], ["O", 0.8692, 0.7028, 0.7329], ["O", 0.4146, 0.1109, 0.7992], ["O", 0.9629, 0.7769, 0.8727], ["O", 0.8082, 0.2821, 0.8883], ["Ta", 0.5566, 0.0051, 0.8127], ["O", 0.629, 0.8733, 0.839], ["O", 0.2758, 0.3818, 0.7637], ["O", 0.2403, 0.2374, 0.8197], ["O", 0.1516, 0.4025, 0.6917], ["O", 0.6783, 0.6284, 0.6772], ["Ta", 0.5743, 0.6014, 0.5568], ["O", 0.0131, 0.1758, 0.8502], ["O", 0.5025, 0.2922, 0.7655]]}, "definitions": "The barrier for holes is the channel's valence edge less the insulator's, and that for electrons is the insulator's conduction edge less the channel's. By our own rule, the glass's valence edge passes over one filled level for every 20 anions, which in oxides usually puts it 0.2 to 0.7 eV under the highest, and with nitrogen can put it further. Its conduction edge passes over up to as many empty levels that are spread over fewer than ten atoms.", "run_times": ["r²SCAN and HSE06 on the channel's crystal in our DFT code (8 atoms): 227 s on 16 vCPUs (AMD EPYC).", "melt, quench and vibrations of the glass with PET-MAD, 6 runs (98 atoms): 808 to 2,066 s each on 4 vCPUs (AMD EPYC, Intel Xeon).", "r²SCAN relaxation of the glass in our DFT code, 6 runs (98 atoms): 106 to 384 s each on 16 vCPUs (AMD EPYC).", "levels of the glass in our DFT code, once with HSE06 and twice with dielectric-dependent PBE0, 6 runs (98 atoms): 179 to 394 s each on 16 vCPUs (AMD EPYC).", "melt and quench of the insulator on the channel with PET-MAD, 10 runs (225 atoms): 708 to 1,067 s each on 16 vCPUs (AMD EPYC, Intel Xeon).", "r²SCAN relaxation of the stack in our DFT code, 10 runs (225 atoms): 377 to 1,140 s each on 16 vCPUs (Intel Xeon)."]}